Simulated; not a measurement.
{"step": "H in a bond of the channel → H on the interface's O, in a cell of charge +1", "site": "one of the stack's own O atoms", "place": "0.5 Å into the amorphous Si₄O₅N₂ from interface 2, Si(001) under Si₄O₅N₂", "stack": "Si₄O₅N₂ on Si(001)", "series": ["a proton that crosses the interface in a stack of Si₄O₅N₂ on Si(001)"], "model": "The clean cell has 236 atoms and is 11.5 × 11.5 Å in the plane. It repeats 18 Å of Si and 11 Å of amorphous Si₄O₅N₂, with no vacuum. In the plane the Si has r²SCAN's lattice constant (a = 5.444 Å). The film is one small, fully bonded network of about 2.4 g/cm³, which stands in for the glass. The channel's atoms with one, two and three bonds to O or N number 4, 4 and 1 at interface 1, and 4, 5 and 3 at interface 2. The cell is one of 48 networks that were annealed by switching bonds under a model of springs, with six H atoms on chosen sorts of site. The learned potential PET-MAD relaxed the lowest, and r²SCAN chose among eight for a low energy, a clean gap, a small field in the channel and a usual density. The cell was aged until 47 anneals and pushes with PET-MAD proposed nothing that r²SCAN put 0.01 eV lower. r²SCAN then relaxed its atoms and its period. A real interface has many local structures, and this is only one.", "method": "Plane-wave PAW DFT in our DFT code, with waves that fade out about a cutoff of 510 eV and end at 561, the one k-point (¼, ¼, ¼) and 0.01 eV of Gaussian smearing. A model of springs sketched routes for this step, with its possible partners and the sides from which they meet. A learned potential followed those, and proposed 2 routes. The meta-GGA r²SCAN took a single point at each one's top, and relaxed the ends of each, with all atoms free in a fixed lattice. It ran a climbing-image nudged elastic band of five inner images on 1 of them. The screened hybrid HSE06 then relaxed that route's ends and band again. The values in the double range-separated hybrid HISS are single points on HSE06's structures. A charge's periodic images are removed by this study's own solution of Komsa and Pasquarello's model for layered dielectrics. A band edge is the bulk's in the same functional, lined up by the potential in its layer. Every functional's start, top and end were solved with a search for lower electronic states. This is one step at one site of one model, and another mechanism can be lower. The energies have no vibrations, tunnelling or temperature.", "known_errors": "Against 10 measured activation energies of H₂'s reaction with dangling bonds and of the H's loss, with zero-point terms, HSE06 was 0.35 eV off on average (16% of their size). That missed our marks, but beat predicting no change between like cases. The others' mean misses were: HISS 0.36 eV (17%), r²SCAN 0.39 eV (18%). At the Si and Ge of a channel, its barriers counted from H₂ in the gas were on average 0.33 eV too low (21%), and its energies to free an H atom 0.48 eV too high (18%). Some of the measured barriers count from H₂ dissolved in the oxide, which could move that first error by 0.1 eV (6%) either way. Those are all in Si, SiGe, SiC or SiO₂, and no other material's, passivant's or step's energy was checked. In 162 cases drawn at random, a wider search from another seed found a top over 0.1 eV lower in r²SCAN for 11, by up to 1.05 eV (65% of its barrier). In 124 cases, VASP's r²SCAN barrier on the same structures differed by 0.01 eV on average (0.9%).", "conventions": "The reaction energy is the end's less the start's. Each is this route's own local minimum, with the reactants or the products side by side, and their lowest form can lie well under it. Atoms keep their numbers in the clean stack, but for added ones and the site's own H, which follow those, and z runs across the layers. Each near atom is given in one periodic image, so a bond may cross the cell's edge. An IAO charge is an atom's charge in our DFT code's intrinsic atomic orbitals. This thin cell's gap is wider than the bulk's, so it can hold a carrier on atoms that it would leave in a thick layer.", "bonds_in_HSE06": {"broken": ["Si7–H237", "Si17–H237"], "formed": ["Si7–Si17", "O201–H237"]}, "barrier_eV": {"HSE06": 1.54, "HISS": 1.74, "r²SCAN": 1.51}, "reverse_barrier_eV": {"HSE06": 1.08, "HISS": 1.19, "r²SCAN": 0.94}, "reaction_energy_eV": {"HSE06": 0.46, "HISS": 0.55, "r²SCAN": 0.57}, "agreement_of_the_functionals": {"spread_of_the_barrier": "0.23 eV, or 15% of HSE06's barrier", "all_give_the_reaction_energy_one_sign": true}, "paths": {"HSE06": {"distance_along_it_angstrom": [0.0, 0.57, 1.28, 1.91, 2.3, 2.91, 3.05], "uncorrected_energy_eV": [0.0, 0.06, 0.56, 1.53, 0.88, 0.45, 0.44], "lengths_angstrom": {"Si7–Si17": [3.16, 3.1, 2.75, 2.48, 2.4, 2.36, 2.36], "Si7–H237": [1.61, 1.6, 1.7, 1.78, 1.97, 2.25, 2.26], "Si17–H237": [1.61, 1.59, 1.55, 1.85, 2.23, 2.67, 2.68], "O201–H237": [2.47, 2.32, 1.93, 1.3, 1.0, 1.0, 1.01]}}, "r²SCAN": {"distance_along_it_angstrom": [0.0, 0.88, 1.36, 2.13, 2.76, 3.29, 3.85], "uncorrected_energy_eV": [0.0, -0.01, 0.05, 0.6, 1.5, 0.77, 0.55], "lengths_angstrom": {"Si7–Si17": [3.14, 3.17, 3.1, 2.71, 2.46, 2.38, 2.36], "Si7–H237": [1.59, 1.59, 1.59, 1.74, 1.8, 2.1, 2.27], "Si17–H237": [1.59, 1.6, 1.58, 1.54, 1.86, 2.39, 2.68], "O201–H237": [2.47, 2.46, 2.31, 1.93, 1.3, 0.99, 1.02]}}}, "hydrogen's_vibrations_in_r²SCAN": {"moving_atoms_with_all_others_held": ["H237"], "harmonic_modes_per_cm": {"start": [558, 685, 2075], "top": ["1330i", 603, 1359], "end": [784, 1422, 2611]}, "zero_point_energy_to_add_eV": {"barrier": {"H": -0.084, "D": -0.059}, "reverse_barrier": {"H": -0.177, "D": -0.125}, "reaction_energy": {"H": 0.093, "D": 0.066}}}, "rates": {"about": "Estimates as (kT/h) exp(−barrier/kT), with any zero-point term above, and with no entropy or tunnelling. They are for atoms that already lie as at that end, so the supply of a reactant isn't in them. A barrier under 0.15 eV has none, nor has a path with no top between its ends, or an end that is held or that lies over a dip. The isotope ratio is from the harmonic partition functions of the modes above. An error of 0.1 eV is a factor of 18 at 125 °C, and of 6 at 400 °C.", "forward at 125 °C": {"log10_per_second": {"HSE06": -5.5, "HISS": -8.0, "r²SCAN": -5.1}, "spread_in_decades": 2.9, "rate_over_that_with_D_for_every_moving_H": 2.3}, "forward at 400 °C": {"log10_per_second": {"HSE06": 2.2, "HISS": 0.7, "r²SCAN": 2.5}, "spread_in_decades": 1.8, "rate_over_that_with_D_for_every_moving_H": 1.8}, "reverse at 125 °C": {"log10_per_second": {"HSE06": 1.5, "HISS": 0.1, "r²SCAN": 3.3}, "spread_in_decades": 3.2, "rate_over_that_with_D_for_every_moving_H": 4.4}, "reverse at 400 °C": {"log10_per_second": {"HSE06": 6.4, "HISS": 5.6, "r²SCAN": 7.4}, "spread_in_decades": 1.8, "rate_over_that_with_D_for_every_moving_H": 2.4}}, "electrons_in_HSE06": {"gap of Si, eV": 1.13, "start": {"iao_charges": {"H237": -0.17, "Si7": 1.29, "Si17": 0.17, "O201": -0.89}, "localised orbitals over the valence edge of Si": [{"eV": 1.18, "spin": "both", "filling": 0.0, "largest_shares": {"Si17": 0.12, "H237": 0.05, "Si18": 0.04, "Si7": 0.03}}]}, "top": {"iao_charges": {"H237": 0.28, "Si7": 1.09, "Si17": -0.17, "O201": -0.82}, "localised orbitals over the valence edge of Si": [{"eV": 1.11, "spin": "both", "filling": 0.0, "largest_shares": {"Si7": 0.11, "H237": 0.09, "Si17": 0.05, "Si26": 0.05}}]}, "end": {"iao_charges": {"H237": 0.4, "Si7": 0.97, "Si17": -0.12, "O201": -0.74}}}, "ends_in_HSE06": {"start": [{"atom": "H237", "bonds_angstrom": {"Si7": 1.606, "Si17": 1.61}, "bond_angles_degrees": [158.4]}, {"atom": "Si7", "bonds_angstrom": {"O201": 1.589, "O193": 1.601, "H237": 1.606, "Si18": 2.39}, "bond_angles_degrees": [99.3, 101.3, 101.4, 101.6, 121.8, 126.6]}, {"atom": "Si17", "bonds_angstrom": {"H237": 1.61, "Si8": 2.285, "Si26": 2.307, "Si20": 2.331}, "bond_angles_degrees": [88.9, 100.2, 109.7, 111.4, 111.9, 127.3]}, {"atom": "O201", "bonds_angstrom": {"Si7": 1.589, "Si168": 1.614}, "bond_angles_degrees": [151.9]}], "end": [{"atom": "H237", "bonds_angstrom": {"O201": 1.011}}, {"atom": "Si7", "bonds_angstrom": {"O193": 1.632, "O201": 1.769, "Si17": 2.36, "Si18": 2.387}, "bond_angles_degrees": [95.8, 96.1, 107.3, 117.6, 118.5, 119.2]}, {"atom": "Si17", "bonds_angstrom": {"Si8": 2.3, "Si26": 2.301, "Si7": 2.36, "Si20": 2.371}, "bond_angles_degrees": [101.7, 102.5, 108.0, 110.5, 111.1, 120.9]}, {"atom": "O201", "bonds_angstrom": {"H237": 1.011, "Si168": 1.731, "Si7": 1.769}, "bond_angles_degrees": [105.3, 105.7, 149.0]}]}, "near_atoms_in_HSE06_angstrom": {"start": {"H237": [-0.57, -0.4, 0.67], "O201": [0.06, -1.31, -1.54], "Si7": [-0.88, -1.64, -0.3], "Si17": [-0.76, 0.64, 1.89], "O233": [0.72, 2.04, -0.44], "Si8": [-0.7, 2.35, 0.38], "O193": [-2.32, -1.24, -0.87], "Si168": [1.51, -1.11, -2.21], "Si172": [0.8, 1.82, -2.05], "N123": [-0.79, 1.5, -2.52], "Si20": [1.31, 0.44, 2.94], "N133": [1.87, 0.55, -2.48], "Si162": [-2.02, 2.14, -1.52], "O225": [2.46, -1.77, -1.1], "Si11": [3.19, 0.39, 1.47], "Si18": [-0.6, -3.43, 1.27], "Si1": [3.53, -1.58, 0.11], "Si26": [-2.84, 0.42, 2.86], "O210": [1.6, -1.97, -3.56], "H122": [3.1, 2.65, -0.91], "Si156": [-3.65, -1.92, -1.53], "Si29": [1.2, 2.38, 4.29], "O220": [-3.17, -3.35, -2.15], "Si34": [-2.67, -1.53, 4.17], "O236": [-0.36, -3.73, -3.81], "Si152": [0.9, -3.03, -4.56], "Si35": [-2.67, 2.45, 4.13]}, "top, those over 0.1 Å from the start": {"H237": [0.0, 0.0, 0.0], "O201": [0.28, -0.86, -0.94], "Si7": [-0.94, -1.51, 0.03], "Si17": [-0.74, 0.35, 1.66], "O193": [-2.17, -1.33, -1.0], "Si168": [1.5, -0.98, -2.07], "O225": [2.58, -1.8, -1.21], "O210": [1.19, -1.87, -3.36], "O236": [-0.49, -3.75, -3.86], "Si152": [0.79, -2.98, -4.48]}, "end, those over 0.1 Å from the start": {"H237": [0.55, 0.2, -0.55], "O201": [0.39, -0.75, -0.87], "Si7": [-0.94, -1.38, 0.12], "Si17": [-0.87, 0.34, 1.73], "O233": [0.7, 1.83, -0.45], "Si8": [-0.74, 2.22, 0.4], "O193": [-2.07, -1.32, -1.06], "Si168": [1.57, -1.01, -2.11], "Si20": [1.22, 0.37, 2.86], "O225": [2.62, -1.83, -1.24], "O210": [1.15, -1.91, -3.34], "Si156": [-3.52, -1.91, -1.54], "O236": [-0.51, -3.77, -3.9], "Si152": [0.77, -3.0, -4.5]}}, "run_times": ["r²SCAN relaxation in our DFT code (236 atoms): 60 s on 16 vCPUs (AMD EPYC).", "r²SCAN single point with a search for lower states in our DFT code, 4 runs (236 to 237 atoms): 93 to 209 s each on 16 vCPUs (AMD EPYC, Intel Xeon).", "sketches of the reaction's routes from a model of springs: 3 s on 2 vCPUs (Intel Xeon).", "searches for saddles and their ends with a learned potential, and not DFT (237 atoms): 26 s on one shared H100.", "r²SCAN single point in our DFT code, 2 runs (237 atoms): 47 to 51 s each on 16 vCPUs (AMD EPYC, Intel Xeon).", "r²SCAN relaxation of a reaction's end in our DFT code, 4 runs (237 atoms): 79 to 115 s each on 16 vCPUs (AMD EPYC, Intel Xeon).", "r²SCAN elastic band in our DFT code (237 atoms): 1,152 s on 16 vCPUs (Intel Xeon).", "HSE06 relaxation in our DFT code (236 atoms): 245 s on 16 vCPUs (AMD EPYC).", "HSE06 single point with a search for lower states in our DFT code (236 atoms): 29 s on one H200.", "HSE06 relaxation of a reaction's end in our DFT code, 2 runs (237 atoms): 199 to 440 s each on 16 vCPUs (AMD EPYC, Intel Xeon).", "HSE06 elastic band in our DFT code (237 atoms): 1,625 s on 32 vCPUs (AMD EPYC).", "HSE06 single point with a search for lower states in our DFT code, 3 runs (237 atoms): 610 to 1,619 s each on 32 vCPUs (Intel Xeon).", "HISS single point with a search for lower states in our DFT code, 3 runs (237 atoms): 587 to 949 s each on 32 vCPUs (AMD EPYC, Intel Xeon).", "HISS single point with a search for lower states in our DFT code (236 atoms): 48 s on one H200.", "r²SCAN displacements of hydrogen in our DFT code, 3 runs (237 atoms): 110 to 360 s each on 16 vCPUs (AMD EPYC, Intel Xeon)."]}